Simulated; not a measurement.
{"formula": "Ta4W5Mo4", "space_group": "C2/m", "property": "optical response and colour of a metal", "method": {"name": "r²SCAN", "program": "dft", "known_error": "In our tests on 21 metals, its reflectance near 633 nm missed the measured one by 4 percentage points in the median, but by 19 to 28 in copper, TiN and AuAl₂, and in an earlier test by 38 in VN."}, "notes": ["The spectrum is that of independent particles, without local fields or spin–orbit coupling. The free electrons' damping isn't calculated, but taken as 0.1 eV. The transitions between bands are smeared by 0.1 eV, and their lifetimes, which would smooth peaks and dips, are left out.", "A reflectance is a flat surface's at normal incidence, and the colour is that of its mirror reflection in daylight. They and ε are means over polarisations. The film is free-standing and has that mean ε, and the sunlight is AM1.5G. The sphere is far smaller than the wavelength, and a value for a range is a mean over photon energy.", "The lowest plasmon is taken as the first energy at which ε₁ rises through zero with an ε₂ under 2, or under 5 if that zero is sharp. The strongest peak of energy loss can lie far higher. Over 8 eV ε₁ often grazes zero, so the plasmon can be many eV wide, and another zero could have counted. Its energy hasn't been tested against measurement."], "values": {"unscreened_plasma_energy_of_free_electrons_eV": 6.21, "least_unscreened_plasma_energy_over_polarisations_eV": 5.9, "polarisation_of_plasmon_and_onset": "none, as they are those of the mean ε", "lowest_plasmon_eV": 15.38, "interband_onset_eV": null, "reflectance_percent": {"450 nm": 54, "550 nm": 57, "633 nm": 59, "650 nm": 60}, "permittivity_at_633_nm": {"ε1": -2.3, "ε2": 25}, "interband_ε2": {"0.5 eV": 69, "0.75 eV": 42, "1 eV": 36, "1.25 eV": 35, "1.5 eV": 30, "2 eV": 24, "3 eV": 20, "5 eV": 20}, "plasmonic_quality_−ε1/ε2_at_633_nm": 0.09, "colour_CIELAB": {"L*": 80, "a*": 1, "b*": 3, "C*": 3}, "sunlight_absorbed_by_an_opaque_piece_percent": 35, "daylight_through_a_10_nm_film_percent": 18, "width_of_hyperbolic_range_eV": 0.0, "absorption_of_a_small_sphere_in_water_um2_per_um3": {"400 to 700 nm": 11, "700 to 1350 nm": 4.1}, "mean_interband_ε2_from_800_to_2500_nm": 39}, "structure": {"cell": {"a": 13.188, "b": 4.527, "c": 8.319, "beta": 121.11}, "sites": [["Ta", "4i", 0.0764, 0, 0.6982], ["Ta", "4i", 0.3811, 0, 0.4615], ["W", "2a", 0, 0, 0], ["W", "4i", 0.3098, 0, 0.7707], ["W", "4i", 0.4604, 0, 0.1482], ["Mo", "4i", 0.1537, 0, 0.3821], ["Mo", "4i", 0.2307, 0, 0.076]], "relaxed_in": "r²SCAN", "starting_structure": "a calculated one from the Alexandria database"}, "ground_state": {"method": "r²SCAN", "program": "dft", "energy_above_hull_meV_per_atom": 50, "magnetic_order": "none"}, "notes_on_the_results": {"notes": ["The free electrons' plasma energy is 6.21 eV (6.5 at 47° from c, 6.2 along b and 5.9 at 16° from a). The mean ε₁ first rises through zero at 2.45 eV, but with an ε₂ of 22 that is too damped to count as a plasmon. The lowest zero that is sharp, or has little loss, is the plasmon at 15.38 eV.", "Up to 8 eV, the mean ε₂ of the transitions between bands has a local peak of 20 at 5.2 eV. It is already over 1 at 0.3 eV, the lowest energy that is looked at, so no onset is given. A clear window, in which it stays under 1 just above the plasmon, is looked for only where the plasmon lies under 5 eV.", "At 633 nm, depending on the polarisation, the reflectance runs from 58 to 60%, a contrast of 2 points.", "The absorption of a small sphere of it in water has no strong, clear peak between 0.5 and 5 eV, but rises to 26 μm² per μm³ by 5 eV. The sphere's plasmon needs ε₁ near −3.5 and a small ε₂.", "From 2.92 eV to 3.46 eV, ε₁ is negative for one polarisation and positive for another, and that is the widest of several such stretches. But to count as hyperbolic it has to be larger in size than ε₂ in both, and no such range is 0.05 eV wide. Within that stretch it comes nearest at 3.30 eV, where ε is −0.65 + 19i at 9° from c and 0.65 + 18i nearly perpendicular to the bc plane."]}, "run_times": {"this_property": ["r²SCAN single point with independent-particle optics (13 atoms, 288 k-points, 220 bands, k·p interpolation between the k-points): 1.9 min on 16 vCPUs (AMD EPYC)."]}}